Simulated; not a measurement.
{"molecule": "Mo(MeCp)(NO)", "what": "The cross section and rate for the ionisation of (methylcyclopentadienyl)(nitrosyl)molybdenum by electrons, with its polarisability, in the gas", "formula": "C6H7MoNO", "ligands": {"MeCp": "methylcyclopentadienyl", "NO": "nitrosyl"}, "about": "Each species is calculated as one molecule in vacuum, in its lowest form found. Molecules are chosen to fill series, and some have never been made.", "series": ["The ions of Mo(NO)X, in the gas", "The ions of Mo(MeCp)(CO)ₙ(NO), in the gas"], "method": {"structure": "The lowest form found of the neutral, a triplet, from starts that the learned potential OrbMol-v2 proposed. It was relaxed in ωB97X-D3(BJ), in PySCF.", "cross_section": "The binary-encounter-Bethe (BEB) model of Kim and Rudd (Phys. Rev. A 50, 3954), a formula with no fitted constant, on the binding and kinetic energies of Hartree–Fock orbitals from PySCF 2.15.1. Those are in def2-TZVP. The level with the largest share (81%) of the orbital that ωB97X-D3(BJ)'s ion lacks is moved to ωB97M-V's vertical ionisation energy, as is any that lies above that, and the others keep Hartree–Fock's energies, which are often too deep. The rates depend strongly on those levels, so they're rougher than the peak. It's the total over all the ions that a collision gives, but leaves out excitation followed by autoionisation. Orbitals of like energies are listed together. Atoms beyond Ne have that basis uncontracted, and SBKJC core potentials, after Huo and Kim (Chem. Phys. Lett. 319, 576). Ionisation from those cores is left out.", "on_G₀W₀'s_levels": "The same sum, on ωB97X-D3(BJ)'s orbitals in that basis, with their binding energies from PySCF's G₀W₀ (density-fitted, by analytic continuation), and with no level moved. Each estimates a band of the photoelectron spectrum, without spin–orbit coupling, though beyond about 20 eV a real band often breaks up into satellites. Levels that DFT puts deeper than 40 eV only keep DFT's energies, and are marked so. A level's make-up is Löwdin's, in the free atoms' orbitals. Each spin has levels of its own, which only roughly stand for the ion's multiplets.", "dipole_and_polarisability": "ωB97M-V without its VV10 term, in PySCF, with all electrons in x2c-TZVPPall and diffuse functions. The polarisability is the electronic part alone, from the dipole in small static fields."}, "checks_against_measurements": ["On 1 measured peak cross section of a transition metal's compound, BEB on Hartree–Fock's levels is off by 0.30 Å² (2.0%), but that is too few to judge. BEB on G₀W₀'s levels is off by 9.7%.", "The rates, and the cross sections away from the peak, aren't checked.", "On 23 measured first photoelectron bands of transition metals' compounds (mostly closed shells), G₀W₀ is off by a mean of 0.25 eV (2.6%) and at most 0.7 eV, which passes the limit of 5% that was set beforehand. Their deeper levels aren't checked.", "On 16 measured polarisabilities (of hydrides, halides, three metallocenes and OsO4), ωB97M-V is off by a mean of 0.31 Å³ (3.6%), which passes the limit of 6% that was set beforehand, as do its trends. It had no case like this one, so this counts as unchecked."], "doubts": ["Some of these results are doubtful; see the notes after them."], "vertical_ionisation_energy_eV": {"ωB97M-V": 6.47, "PBE0-D3(BJ)": 6.47, "r²SCAN-D4": 6.45, "B2GP-PLYP-D3(BJ)": 6.43, "CCSD(T)": 6.58}, "Hartree–Fock_orbitals_[binding_eV,kinetic_eV,electrons]": [[7.0, 40.5, 1, "moved to the ionisation energy"], [9.2, 40.8, 1], [9.3, 36.4, 1], [9.5, 41.1, 1], [9.8, 56.6, 1], [9.9, 48.7, 2], [10.2, 51.9, 1], [10.4, 46.7, 1], [11.4, 42.2, 1], [13.8, 40.9, 1], [13.9, 34.7, 2], [14.2, 28.7, 1], [14.3, 46.1, 1], [14.4, 34.3, 1], [14.5, 38.5, 2], [15.2, 35.5, 2], [15.6, 34.1, 2], [16.0, 29.1, 3], [16.1, 26.2, 1], [16.7, 58.1, 1], [17.6, 64.5, 1], [18.1, 54.3, 2], [19.0, 31.4, 2], [20.2, 33.1, 2], [20.7, 35.1, 2], [22.0, 69.0, 1], [24.9, 39.2, 2], [25.7, 74.3, 1], [26.7, 41.2, 2], [28.0, 38.4, 2], [32.4, 38.7, 2], [38.3, 72.0, 1], [40.4, 75.6, 1], [46.0, 50.9, 1], [47.0, 50.0, 1], [48.2, 48.6, 1], [53.0, 49.1, 3], [78.9, 32.9, 1], [83.4, 32.3, 1], [306.1, 435.9, 12], [424.7, 602.0, 2], [559.3, 794.5, 2]], "BEB_cross_section_Å²": {"8 eV": 0.244, "10 eV": 0.702, "12 eV": 1.86, "15 eV": 3.72, "20 eV": 7.72, "30 eV": 13.9, "50 eV": 19.3, "70 eV": 20.6, "100 eV": 20.3, "200 eV": 16.5, "500 eV": 9.82, "1000 eV": 6.0}, "its_peak": {"eV": 78, "Å²": 20.7}, "BEB_rate_coefficient_for_Maxwellian_electrons_m³_per_s": {"kT = 2 eV": {"value": 1.1e-15, "with_the_methods'_highest_and_lowest_ionisation_energies": [1e-15, 1.1e-15]}, "kT = 3 eV": {"value": 6.1e-15, "with_the_methods'_highest_and_lowest_ionisation_energies": [5.9e-15, 6.1e-15]}, "kT = 5 eV": {"value": 3.2e-14, "with_the_methods'_highest_and_lowest_ionisation_energies": [3.1e-14, 3.2e-14]}, "kT = 10 eV": {"value": 1.5e-13, "with_the_methods'_highest_and_lowest_ionisation_energies": [1.5e-13, 1.5e-13]}}, "on_G₀W₀'s_levels": {"G₀W₀_levels_[binding_eV,kinetic_eV,electrons,make-up]": [[6.5, 47.7, 1, "35% Mo 4d, 28% C 2p"], [7.3, 55.3, 1, "37% O 2p, 34% Mo 4d"], [7.6, 48.9, 1, "76% Mo 4d"], [7.7, 56.7, 1, "40% Mo 4d, 39% O 2p"], [7.9, 51.0, 2, "73% Mo 4d"], [9.2, 34.6, 1, "77% C 2p"], [9.5, 34.9, 2, "75% C 2p"], [10.0, 36.8, 1, "66% C 2p, 28% Mo 4d"], [12.8, 35.4, 2, "70% C 2p, 27% H 1s"], [13.1, 31.3, 2, "74% C 2p"], [13.1, 38.8, 2, "86% C 2p"], [13.9, 36.3, 4, "69% C 2p, 24% H 1s"], [14.0, 45.4, 2, "35% N 2p, 33% O 2p"], [14.3, 40.1, 1, "37% C 2p, 23% O 2p"], [14.4, 43.0, 1, "29% O 2p, 29% N 2p"], [14.5, 49.4, 1, "42% O 2p, 41% N 2p"], [14.6, 34.5, 2, "51% C 2p"], [14.7, 30.5, 1, "62% C 2p, 29% H 1s"], [15.1, 59.1, 2, "38% O 2p"], [17.1, 33.1, 2, "60% C 2p, 21% H 1s"], [18.0, 32.6, 2, "52% C 2p, 24% H 1s"], [18.4, 35.8, 2, "51% C 2p, 24% C 2s"], [19.9, 73.1, 1, "36% N 2s, 22% O 2s"], [20.3, 74.3, 1, "37% N 2s, 22% O 2s"], [21.7, 39.9, 2, "45% C 2s, 29% C 2p"], [22.8, 41.9, 2, "54% C 2s, 29% C 2p"], [24.1, 39.2, 2, "57% C 2s, 24% C 2p"], [27.2, 39.3, 2, "63% C 2s, 23% C 2p"], [33.2, 74.9, 2, "48% O 2s, 26% N 2s"], [43.4, 50.2, 2, "98% Mo 4p", "DFT's"], [45.1, 49.4, 3, "97% Mo 4p", "DFT's"], [45.7, 49.1, 1, "95% Mo 4p", "DFT's"], [71.6, 33.0, 2, "96% Mo 4s", "DFT's"], [280.1, 435.5, 12, "99% C 1s", "DFT's"], [394.4, 601.4, 2, "100% N 1s", "DFT's"], [523.0, 793.8, 2, "100% O 1s", "DFT's"]], "BEB_cross_section_Å²": {"8 eV": 0.352, "10 eV": 1.65, "12 eV": 3.28, "15 eV": 5.94, "20 eV": 11.1, "30 eV": 18.3, "50 eV": 24.0, "70 eV": 25.2, "100 eV": 24.5, "200 eV": 19.4, "500 eV": 11.5, "1000 eV": 6.95}, "its_peak": {"eV": 72, "Å²": 25.2}, "BEB_rate_coefficient_for_Maxwellian_electrons_m³_per_s": {"kT = 2 eV": 1.9e-15, "kT = 3 eV": 1e-14, "kT = 5 eV": 4.7e-14, "kT = 10 eV": 2e-13}, "agreement": "Its first level, at 6.51 eV, is 1% above ωB97M-V's vertical ionisation energy. Its peak is 22% above that on Hartree–Fock's levels, and its rate at kT = 3 eV is 64% above theirs."}, "in_ωB97M-V": {"dipole_moment_D": 4.23, "mean_polarisability_Å³": 18.7}, "atoms_in_ωB97X-D3(BJ)_Å": "Mo 0.000 0.000 0.000; C -0.482 -1.751 -1.376; C 0.765 -2.026 -0.713; C 1.030 -3.166 0.228; C 1.719 -1.088 -1.212; C 1.064 -0.233 -2.144; C -0.288 -0.657 -2.270; H -1.403 -2.319 -1.241; H 1.280 -4.081 -0.334; H 1.869 -2.936 0.900; H 0.147 -3.375 0.849; H 2.768 -1.037 -0.920; H 1.528 0.590 -2.690; H -1.041 -0.220 -2.924; N -0.693 -0.407 1.578; O -1.150 -0.775 2.614", "notes_on_the_results": {"doubts": ["The methods disagree on the spin of Mo(MeCp)(NO): the singlet is lower in B2GP-PLYP-D3(BJ), by up to 0.90 eV. The relaxed Mo(MeCp)(NO) is taken as the triplet in every method.", "In the reference determinant of CCSD(T), Mo(MeCp)(NO) is a mixture of spins (⟨S²⟩ is 2.46, against 2.00 for a pure triplet), which makes CCSD(T) and B2GP-PLYP-D3(BJ) less sure.", "In ωB97M-V, Mo(MeCp)(NO)⁺ at the neutral's structure is a mixture of spins (⟨S²⟩ is 1.38, against 0.75 for a pure doublet), and no energy is corrected for that."]}, "run_times": ["ωB97X-D3(BJ) relaxations of a neutral species, with its vibrations, and its single points in four functionals and with spin–orbit coupling, and its ions at that structure, its Hartree–Fock orbitals and its dipole in small fields, in PySCF (16 atoms): 4,189 s on 8 vCPUs (Intel Xeon).", "ωB97X-D3(BJ) single points of a neutral and its cation, with the neutral's Hartree–Fock orbitals and G0W0 levels, in PySCF (16 atoms): 242 s on 8 vCPUs (Intel Xeon)."]}